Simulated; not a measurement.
{"formula": "Y2Al2Sn", "space_group": "Cmmm", "property": "optical response and colour of a metal", "method": {"name": "r²SCAN", "program": "dft", "known_error": "In our tests on 21 metals, its reflectance near 633 nm missed the measured one by 4 percentage points in the median, but by 19 to 28 in copper, TiN and AuAl₂, and in an earlier test by 38 in VN."}, "notes": ["The spectrum is that of independent particles, without local fields or spin–orbit coupling. The free electrons' damping isn't calculated, but taken as 0.1 eV. The transitions between bands are smeared by 0.1 eV, and their lifetimes, which would smooth peaks and dips, are left out.", "A reflectance is a flat surface's at normal incidence, and the colour is that of its mirror reflection in daylight. They and ε are means over polarisations. The film is free-standing and has that mean ε, and the sunlight is AM1.5G. The sphere is far smaller than the wavelength, and a value for a range is a mean over photon energy.", "The lowest plasmon is taken as the first energy at which ε₁ rises through zero with an ε₂ under 2, or under 5 if that zero is sharp. The strongest peak of energy loss can lie far higher. Over 8 eV ε₁ often grazes zero, so the plasmon can be many eV wide, and another zero could have counted. Its energy hasn't been tested against measurement."], "values": {"unscreened_plasma_energy_of_free_electrons_eV": 3.93, "least_unscreened_plasma_energy_over_polarisations_eV": 2.94, "polarisation_of_plasmon_and_onset": "along c", "lowest_plasmon_eV": 14.48, "interband_onset_eV": null, "reflectance_percent": {"450 nm": 55, "550 nm": 55, "633 nm": 60, "650 nm": 60}, "permittivity_at_633_nm": {"ε1": -2.7, "ε2": 29}, "interband_ε2": {"0.5 eV": 22, "0.75 eV": 25, "1 eV": 25, "1.25 eV": 28, "1.5 eV": 30, "2 eV": 27, "3 eV": 18, "5 eV": 7.7}, "plasmonic_quality_−ε1/ε2_at_633_nm": 0.09, "colour_CIELAB": {"L*": 80, "a*": 3, "b*": 1, "C*": 4}, "sunlight_absorbed_by_an_opaque_piece_percent": 43, "daylight_through_a_10_nm_film_percent": 20, "width_of_hyperbolic_range_eV": 0.0, "absorption_of_a_small_sphere_in_water_um2_per_um3": {"400 to 700 nm": 12, "700 to 1350 nm": 4.0}, "mean_interband_ε2_from_800_to_2500_nm": 26}, "structure": {"cell": {"a": 4.502, "b": 14.554, "c": 3.512}, "sites": [["Y", "4i", 0, 0.1213, 0], ["Al", "4j", 0, 0.2959, 0.5], ["Sn", "2c", 0.5, 0, 0.5]], "relaxed_in": "r²SCAN", "starting_structure": "a calculated one from the Alexandria database"}, "ground_state": {"method": "r²SCAN", "program": "dft", "energy_above_hull_meV_per_atom": 92, "magnetic_order": "none"}, "notes_on_the_results": {"notes": ["The free electrons' plasma energy is 3.93 eV (4.2 along a, 2.9 along b and 4.5 along c). The plasmon is given for light polarised along c, where the crystal conducts best. That polarisation's ε₁ first rises through zero at 0.70 eV, but with an ε₂ of 32 that is too damped to count as a plasmon. The lowest zero that is sharp, or has little loss, is the plasmon at 14.48 eV.", "Up to 8 eV, the mean ε₂ of the transitions between bands has a local peak of 32 at 1.7 eV. For light polarised along c, the ε₂ of the transitions between bands is already over 1 at 0.3 eV, the lowest energy that is looked at, so no onset is given. A clear window, in which it stays under 1 just above the plasmon, is looked for only where the plasmon lies under 5 eV.", "At 633 nm, by axis, ε is 3.0 + 19i along a, −0.29 + 37i along b and −11 + 31i along c. Depending on the polarisation, it reflects 50% along a, 63% along b and 67% along c, a contrast of 17 points.", "The absorption of a small sphere of it in water has no strong, clear peak between 0.5 and 5 eV, but rises to 73 μm² per μm³ by 5 eV. The sphere's plasmon needs ε₁ near −3.5 and a small ε₂.", "From 1.75 eV to 2.80 eV, ε₁ is negative for one polarisation and positive for another, and that is the widest of several such stretches. But to count as hyperbolic it has to be larger in size than ε₂ in both, and no such range is 0.05 eV wide. Within that stretch it comes nearest at 2.28 eV, where ε is 4.9 + 16i along a, −1.1 + 25i along b and −6.0 + 19i along c."]}, "run_times": {"this_property": ["r²SCAN single point with independent-particle optics (5 atoms, 480 k-points, 120-point k-mesh for the optics, 65 bands, k·p interpolation between the k-points): 31 s on 4 vCPUs (Intel Xeon)."]}}